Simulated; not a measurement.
{"formula": "TiCoSb", "space_group": "F-43m", "property": "relaxed structure and ground state", "method": {"name": "r²SCAN+rVV10", "program": "dft", "spin_orbit_shift_from": {"band gap": "r²SCAN+rVV10+SOC", "formation energy": "r²SCAN+rVV10+SOC"}, "in_general": "The crystal is relaxed with density functional theory in a plane-wave PAW code, using r²SCAN+rVV10, with spin. That is r²SCAN, a meta-GGA functional, with the nonlocal rVV10 term for dispersion forces. DFT starts from a learned potential's guess (PET-MAD or PET-OMat) where that lies near the starting structure, and from the starting structure too where the guess goes far. A few collinear magnetic orders are tried wherever a moment survives, and the relaxation keeps the starting symmetry unless such an order lowers it. All this is at 0 K, for perfectly ordered crystals, without zero-point energy, spin–orbit coupling or a Hubbard U.", "caveats": ["r²SCAN puts the magnetic metals Cr, Fe and Co too low in energy beside many of their compounds, so one that has been made can seem unstable, most of all where that element is among its competing phases. In our tests, the formation energies of CoSb, Co₂P, Zr₂Co, HfCo₂, FeGe, FeSi and Cr₃Si lay about 0.1 to 0.2 eV per atom above measured ones, but those of Pt's alloys with Cr or Fe (CrPt₃, FePt, FePt₃ and Fe₃Pt) lay about as far below."]}, "notes": ["r²SCAN puts the magnetic metals Cr, Fe and Co too low in energy beside many of their compounds, so one that has been made can seem unstable, most of all where that element is among its competing phases. In our tests, the formation energies of CoSb, Co₂P, Zr₂Co, HfCo₂, FeGe, FeSi and Cr₃Si lay about 0.1 to 0.2 eV per atom above measured ones, but those of Pt's alloys with Cr or Fe (CrPt₃, FePt, FePt₃ and Fe₃Pt) lay about as far below."], "values": {"volume_Å3_per_atom": 16.56, "density_g_per_cm3": 7.64, "formation_energy_eV_per_atom": -0.67, "cohesive_energy_eV_per_atom": 4.9, "band_gap_eV": 1.21, "least_direct_gap_eV": 1.96, "formation_energy_with_spin_orbit_eV_per_atom": -0.668, "band_gap_with_spin_orbit_eV": 1.19, "magnetic_order": "none"}, "structure": {"cell": {"a": 5.836}, "sites": [["Ti", "4a", 0, 0, 0], ["Co", "4c", 0.25, 0.25, 0.25], ["Sb", "4b", 0.5, 0.5, 0.5]], "relaxed_in": "r²SCAN+rVV10", "starting_structure": "a calculated one from the Materials Project", "before_relaxation": {"space_group": "F-43m", "cell": {"a": 5.857}, "sites": [["Ti", "4a", 0, 0, 0], ["Co", "4c", 0.25, 0.25, 0.25], ["Sb", "4b", 0.5, 0.5, 0.5]]}}, "notes_on_the_results": {"notes": ["Relaxed TiCoSb: space group F-43m, 3 atoms in the primitive cell, 16.56 Å³ per atom, 7.64 g/cm³", "Neighbours: Ti has 4 Co at 2.53 Å and 6 Sb at 2.92 Å. Co has 4 Ti at 2.53 Å and 4 Sb at 2.53 Å. Sb has 4 Co at 2.53 Å and 6 Ti at 2.92 Å.", "Formation energy: −0.670 eV per atom, from ω-Ti (space group P6/mmm, lower in r²SCAN+rVV10 than its usual form), ferromagnetic fcc Co (space group Fm-3m, lower in r²SCAN+rVV10 than its usual form) and rhombohedral Sb (space group R-3m).", "Magnetism: no moments survive from a start with parallel spins.", "Band gap (r²SCAN+rVV10): 1.21 eV, indirect, from Γ to X. The least direct gap is 1.96 eV, at a point near k = (0.21, 0.21, 0). Here k is in the reciprocal axes of the conventional cell.", "Band gap in r²SCAN+rVV10, with spin–orbit coupling: 1.19 eV, against 1.21 eV without it. With it the least direct gap is 1.94 eV.", "In r²SCAN+rVV10 the coupling raises the formation energy by 0.002 eV per atom, to −0.668."]}, "run_times": {"this_calculation": ["r²SCAN+rVV10 single point, 3 runs (3 atoms): from 4 s (9×9×9 k-mesh) to 5 s (6×6×6 k-mesh, spin-polarised) on 4 vCPUs (AMD EPYC), summing to 13 s.", "r²SCAN+rVV10 relaxation (3 atoms, 6×6×6 k-mesh, 4 steps): 5 s on 4 vCPUs (AMD EPYC).", "r²SCAN+rVV10 single point with band energies, 2 runs (3 atoms, 6×6×6 k-mesh): 4 s (bands at 46 k-points) and 4 s (bands at 15 k-points) on 4 vCPUs (AMD EPYC).", "r²SCAN+rVV10+SOC single point with band energies (3 atoms, 5×5×5 k-mesh, bands at 8 k-points): 6 s on 4 vCPUs (AMD EPYC).", "Together these used 2.1 vCPU-minutes."]}}